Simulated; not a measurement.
{"material": "amorphous SiO₂/largely crystalline HfO₂ with an oxide layer of 50% In and 50% Sr", "family": "dipole layers between amorphous silica and largely crystalline hafnia", "design": {"dopant": "Sr", "codopant": "In", "share": 50}, "added_cations_1e14_per_cm2": {"In": 3.63, "Sr": 3.63}, "method": "Learned potentials made this structure. NEP89 quenched the two films, and PET-MAD relaxed them, and then, with every mass set to 25 u, melted the middle of the stack at 5000 K, held it at 3200 K for 4.5 ps, cooled it to 1400 K in 9 ps and then to 100 K, and relaxed it. r²SCAN at 500 eV (PAW, Γ point, dipole correction) then relaxed it for up to 12 steps, towards 0.12 eV/Å. Atoms tagged 0 stayed where the potentials put them, and those tagged 2 moved as one body. The undoped stacks' and crystalline oxides' values were calculated beforehand in the DFT code, with the same PAW files. A threshold shift is the vacuum step of a blank, which is the same stack with a layer of HfO₂, less this stack's.", "check_against_measurements": "This method missed its check: for six elements, differences between mean shifts were 0.32 V off, where 0.25 was allowed and predicting no change gives 0.44. That supports a large change's direction, and not its size. The other quantities are unchecked. No measured shift was compared for In. Measured with Sr alone, in other stacks: the most negative of five caps of unknown dose (Kirsch et al., Applied Physics Letters, 2008), whose shifts were 0.25 to 0.6 V in size (Sivasubramani et al., VLSI Symposium 2007).", "limits": "There is no silicon channel, gate metal or fixed charge, and the layer was put at the interface by hand. The potentials have no explicit long-range electrostatics. PET-MAD's energies favour large dipoles more than r²SCAN's do, so it probably exaggerates differences between layers. The slab's free faces can set its gap. The melt's height is fixed by an assumed volume for each oxide, which the added thickness mostly repeats.", "note": "This is one small glass. Its step scatters from glass to glass by 0.6 to 1.2 V, depending on the layer, so only the mean of many is a prediction. A state's shares are as the DFT code divides it among the atoms, and another division would give other shares.", "zero_of_the_shifts": "The blank only adds HfO₂ to HfO₂, which should shift nothing, yet its vacuum step lies 0.26 ± 0.05 V from that of the stack with no layer, for an unknown cause. So the zero of these shifts is unsure by about that much, and those from the blank were mostly more negative than the measured ones.", "threshold_shift_of_all_cells_V": {"mean": -0.814, "standard_error": 0.07, "cells": 127, "mean_from_the_stack_with_no_layer": -0.549}, "r2SCAN": {"vacuum_step_hafnia_less_silica_eV": -0.704, "slab_gap_eV": 2.848, "highest_filled_state_shares": {"Si": 0.0, "O": 0.94, "Hf": 0.06, "Sr": 0.0, "In": 0.0}, "lowest_empty_state_shares": {"Si": 0.04, "O": 0.55, "Hf": 0.04, "Sr": 0.02, "In": 0.36}, "threshold_shift_V": -0.457, "largest_force_left_eV_per_angstrom": 0.117, "dopants": {"In": {"effective_coordination_number": 4.58, "oxygen_bond_angstrom": 2.101, "share_of_its_oxygens_on_Si": 0.53, "share_of_its_oxygens_on_Hf": 0.47}, "Sr": {"effective_coordination_number": 4.82, "oxygen_bond_angstrom": 2.488, "share_of_its_oxygens_on_Si": 0.65, "share_of_its_oxygens_on_Hf": 0.47}}, "Si_O_Si_bridges": 41, "oxygens_on_one_Si": 14, "O_O_bonds": 0}, "structure_from_the_learned_potentials": {"cell_angstrom": [10.5, 10.5, 29.0], "elements": "Si Si O O Si O Si O Si Si O O O O O O Si O O Si O O Si O O O O O Si O O O O Si O O Si Si O O Si O Si Si O O Si Si O O O O O O Si O O O O O O O Si O O Si O Si Si O O Si O O O O O O Hf O Hf O O O Hf O O O O O O O Hf O O Hf O O O Hf O Hf Hf Hf Hf O Hf O Hf Hf O Hf O O O O O Hf O O Hf Hf O O Hf Hf O O O O O O O O O Hf Hf O O O Hf O Hf Hf Sr O O In O O In In O O Sr In O O O O Sr Sr", "tags": "010100001110000111011110010011111110011000011100010101100011100111101110222111122111211111221222111121221221211221212112212121111211122211211112111111111111111111", "positions_angstrom": [[4.026, 0.804, 6.006], [9.422, 4.857, 13.595], [7.85, 9.579, 5.159], [7.399, 6.946, 9.797], [6.425, 9.243, 5.917], [7.815, 1.216, 8.373], [9.622, 6.257, 5.835], [5.628, 2.714, 8.653], [4.92, 8.072, 10.832], [2.931, 2.339, 10.614], [1.55, 5.918, 11.692], [0.784, 2.546, 5.314], [5.471, 4.987, 5.366], [0.204, 5.222, 5.134], [9.85, 6.064, 7.453], [5.005, 7.571, 9.239], [6.996, 2.186, 9.416], [2.009, 9.838, 9.304], [6.724, 6.075, 7.427], [6.178, 6.494, 8.904], [10.379, 4.276, 9.537], [3.69, 3.711, 10.16], [9.446, 3.466, 10.595], [9.876, 7.841, 5.488], [8.093, 5.905, 5.325], [5.666, 9.541, 10.866], [2.8, 4.302, 5.254], [1.184, 4.244, 7.327], [8.401, 7.772, 13.54], [6.579, 1.474, 10.838], [1.404, 6.352, 9.095], [2.114, 1.902, 9.284], [0.411, 5.372, 14.017], [4.706, 4.002, 8.936], [5.657, 5.114, 9.604], [3.598, 0.368, 7.539], [8.024, 10.09, 8.283], [0.803, 6.75, 10.56], [5.387, 7.034, 11.921], [4.524, 2.376, 5.849], [1.084, 0.961, 5.618], [5.212, 10.276, 5.533], [9.383, 9.387, 5.729], [8.494, 7.896, 10.461], [9.857, 1.945, 10.972], [4.011, 1.141, 10.886], [1.238, 4.073, 5.715], [2.177, 0.593, 8.328], [4.113, 4.438, 7.506], [5.244, 0.526, 13.08], [6.049, 7.687, 5.518], [3.372, 8.451, 11.149], [2.629, 0.649, 5.137], [8.432, 9.331, 9.667], [2.327, 8.788, 16.198], [6.734, 9.429, 7.519], [9.28, 9.691, 7.334], [1.032, 0.646, 7.205], [7.944, 3.418, 9.908], [2.164, 2.66, 11.987], [9.691, 6.778, 10.406], [10.432, 10.447, 5.036], [4.257, 4.004, 5.949], [3.12, 9.104, 14.747], [8.322, 6.07, 13.494], [2.097, 9.37, 10.826], [0.89, 8.314, 11.002], [0.467, 5.274, 8.347], [5.409, 0.512, 11.447], [8.211, 8.263, 11.99], [1.85, 10.357, 12.056], [6.55, 6.152, 5.832], [5.43, 9.964, 23.152], [7.896, 8.544, 21.809], [2.88, 10.087, 23.265], [7.274, 8.32, 14.505], [3.947, 4.744, 13.803], [1.887, 10.391, 19.652], [3.552, 1.35, 19.314], [10.403, 10.115, 23.308], [9.732, 1.54, 22.955], [8.968, 3.656, 14.574], [9.75, 9.999, 18.572], [5.104, 2.069, 18.18], [9.499, 4.878, 22.822], [10.105, 2.05, 17.209], [4.678, 10.168, 18.978], [3.59, 1.654, 15.251], [7.051, 5.0, 16.44], [10.128, 6.824, 19.033], [2.992, 6.745, 23.193], [7.92, 4.692, 21.638], [4.219, 3.572, 15.419], [0.496, 3.204, 23.102], [8.365, 6.57, 23.283], [6.652, 10.149, 21.582], [2.026, 3.708, 15.295], [5.223, 6.638, 18.483], [5.217, 5.318, 21.062], [8.495, 3.558, 16.58], [5.46, 1.488, 21.346], [4.1, 8.211, 19.231], [4.135, 8.427, 22.703], [1.825, 3.2, 21.576], [6.317, 0.572, 18.012], [2.648, 8.454, 21.289], [1.536, 10.15, 21.659], [0.957, 1.152, 14.155], [4.187, 1.24, 22.956], [0.371, 1.146, 18.938], [3.788, 4.805, 16.989], [9.557, 8.219, 22.86], [0.305, 6.63, 23.164], [1.211, 9.914, 16.403], [2.725, 4.992, 21.348], [0.045, 1.055, 21.212], [5.713, 1.931, 23.964], [3.688, 5.033, 19.112], [7.984, 7.871, 17.605], [8.582, 3.15, 23.664], [6.861, 6.519, 21.766], [7.187, 6.115, 18.096], [7.971, 1.06, 22.234], [3.402, 3.242, 19.919], [4.254, 5.128, 22.857], [8.952, 8.383, 19.395], [8.342, 4.391, 18.58], [5.28, 8.455, 20.978], [10.186, 4.83, 16.87], [3.411, 3.204, 23.026], [1.731, 7.247, 15.926], [7.583, 6.87, 19.952], [0.16, 5.143, 21.163], [5.484, 6.956, 23.14], [2.665, 1.336, 21.434], [1.618, 6.654, 21.595], [6.54, 1.099, 14.77], [7.276, 10.159, 19.596], [5.943, 4.483, 23.644], [2.156, 1.704, 17.968], [10.275, 4.833, 19.073], [2.793, 6.764, 19.618], [1.552, 5.294, 16.443], [6.772, 2.997, 22.724], [1.472, 7.715, 13.446], [8.289, 0.738, 13.984], [9.396, 4.227, 12.057], [9.914, 1.319, 12.892], [1.725, 4.896, 18.383], [7.451, 1.774, 16.633], [2.992, 0.489, 13.656], [2.033, 4.392, 13.053], [5.951, 2.974, 14.557], [0.506, 3.014, 19.856], [6.069, 4.925, 12.425], [1.403, 1.704, 16.064], [3.472, 8.538, 17.312], [9.833, 8.27, 14.058], [0.057, 8.403, 21.183], [6.026, 10.221, 16.209], [5.301, 7.96, 15.576], [9.203, 9.543, 16.041]]}, "structure_after_r2SCAN": {"cell_angstrom": [10.5, 10.5, 29.0], "elements": "Si Si O O Si O Si O Si Si O O O O O O Si O O Si O O Si O O O O O Si O O O O Si O O Si Si O O Si O Si Si O O Si Si O O O O O O Si O O O O O O O Si O O Si O Si Si O O Si O O O O O O Hf O Hf O O O Hf O O O O O O O Hf O O Hf O O O Hf O Hf Hf Hf Hf O Hf O Hf Hf O Hf O O O O O Hf O O Hf Hf O O Hf Hf O O O O O O O O O Hf Hf O O O Hf O Hf Hf Sr O O In O O In In O O Sr In O O O O Sr Sr", "tags": "010100001110000111011110010011111110011000011100010101100011100111101110222111122111211111221222111121221221211221212112212121111211122211211112111111111111111111", "positions_angstrom": [[4.026, 0.804, 6.006], [9.283, 5.043, 13.474], [7.85, 9.579, 5.159], [7.426, 6.965, 9.778], [6.425, 9.243, 5.917], [7.815, 1.216, 8.373], [9.622, 6.257, 5.835], [5.628, 2.714, 8.653], [4.939, 8.161, 10.851], [2.965, 2.349, 10.565], [1.552, 5.912, 11.665], [0.784, 2.546, 5.314], [5.471, 4.987, 5.366], [0.204, 5.222, 5.134], [9.85, 6.064, 7.453], [5.03, 7.604, 9.28], [7.008, 2.218, 9.386], [2.016, 9.776, 9.206], [6.724, 6.075, 7.427], [6.183, 6.506, 8.918], [10.385, 4.331, 9.54], [3.633, 3.737, 10.074], [9.372, 3.566, 10.53], [9.876, 7.841, 5.488], [8.093, 5.905, 5.325], [5.735, 9.605, 10.851], [2.8, 4.302, 5.254], [1.184, 4.244, 7.327], [8.29, 7.974, 13.486], [6.63, 1.537, 10.836], [1.41, 6.366, 9.064], [2.046, 1.876, 9.315], [0.266, 5.51, 13.937], [4.723, 4.019, 8.929], [5.643, 5.14, 9.602], [3.598, 0.368, 7.539], [8.024, 10.09, 8.283], [0.818, 6.753, 10.531], [5.368, 7.181, 12.008], [4.524, 2.376, 5.849], [1.084, 0.961, 5.618], [5.212, 10.276, 5.533], [9.383, 9.387, 5.729], [8.501, 7.93, 10.446], [9.804, 2.053, 10.891], [4.055, 1.147, 10.693], [1.238, 4.073, 5.715], [2.177, 0.593, 8.328], [4.113, 4.438, 7.506], [5.136, 0.699, 12.987], [6.049, 7.687, 5.518], [3.409, 8.612, 11.16], [2.629, 0.649, 5.137], [8.464, 9.354, 9.648], [2.054, 9.165, 15.971], [6.734, 9.429, 7.519], [9.28, 9.691, 7.334], [1.032, 0.646, 7.205], [7.93, 3.495, 9.767], [2.425, 2.685, 12.057], [9.698, 6.812, 10.45], [10.432, 10.447, 5.036], [4.257, 4.004, 5.949], [2.806, 9.415, 14.503], [8.244, 6.295, 13.392], [2.09, 9.422, 10.755], [0.939, 8.314, 10.941], [0.467, 5.274, 8.347], [5.416, 0.58, 11.38], [8.201, 8.432, 11.928], [1.727, 10.503, 11.857], [6.55, 6.152, 5.832], [4.927, 10.592, 22.926], [7.393, 9.173, 21.584], [2.377, 10.716, 23.039], [7.108, 8.514, 14.389], [3.713, 5.082, 14.055], [1.381, 11.035, 19.429], [3.026, 1.947, 19.066], [9.9, 10.744, 23.082], [9.229, 2.169, 22.73], [8.628, 3.93, 14.444], [9.295, 10.535, 18.379], [4.482, 2.592, 17.616], [8.996, 5.507, 22.597], [9.653, 2.47, 16.943], [4.195, 10.803, 18.839], [3.267, 1.835, 15.132], [6.704, 5.484, 16.188], [9.684, 7.414, 18.848], [2.488, 7.374, 22.967], [7.417, 5.321, 21.413], [3.913, 3.688, 15.659], [-0.008, 3.832, 22.876], [7.862, 7.199, 23.057], [6.148, 10.778, 21.356], [1.779, 3.911, 15.311], [4.853, 7.136, 18.253], [4.724, 5.911, 20.831], [8.157, 3.992, 16.434], [4.957, 2.117, 21.121], [3.788, 8.759, 18.968], [3.632, 9.056, 22.478], [1.322, 3.828, 21.35], [5.835, 1.083, 17.78], [2.145, 9.083, 21.064], [1.033, 10.779, 21.433], [0.672, 1.568, 13.883], [3.684, 1.869, 22.73], [-0.151, 1.728, 18.74], [3.384, 5.216, 16.962], [9.054, 8.848, 22.634], [-0.198, 7.259, 22.938], [0.896, 10.254, 16.187], [2.222, 5.621, 21.123], [-0.492, 1.669, 20.98], [5.21, 2.56, 23.738], [3.297, 5.638, 19.008], [7.579, 8.368, 17.402], [8.079, 3.779, 23.438], [6.358, 7.148, 21.54], [6.807, 6.616, 17.862], [7.468, 1.689, 22.008], [3.003, 3.812, 19.725], [3.751, 5.756, 22.632], [8.479, 8.949, 19.228], [7.945, 4.906, 18.381], [4.835, 9.034, 20.774], [9.873, 5.23, 16.709], [2.908, 3.833, 22.801], [1.525, 7.585, 15.818], [7.115, 7.437, 19.731], [-0.313, 5.736, 20.956], [4.98, 7.585, 22.914], [2.162, 1.965, 21.209], [1.115, 7.283, 21.369], [6.237, 1.394, 14.659], [6.791, 10.724, 19.364], [5.44, 5.112, 23.418], [1.632, 2.316, 17.749], [9.871, 5.438, 18.862], [2.448, 7.432, 19.426], [1.305, 5.625, 16.316], [6.269, 3.626, 22.499], [1.301, 7.822, 13.355], [8.009, 0.965, 13.966], [9.268, 4.337, 11.978], [9.536, 1.45, 12.767], [1.324, 5.557, 18.294], [7.027, 2.243, 16.564], [2.706, 0.84, 13.437], [1.974, 4.449, 13.109], [5.577, 3.227, 14.529], [0.062, 3.607, 19.627], [5.914, 5.139, 12.933], [0.994, 1.952, 15.847], [3.247, 9.081, 17.05], [9.696, 8.506, 14.043], [-0.453, 9.015, 20.956], [5.731, 10.551, 16.088], [4.997, 8.292, 15.239], [8.897, 9.842, 15.91]]}, "run_times": ["melt and quench of 2 cells with the learned potential PET-MAD, 64 runs (162 atoms): 3,182 to 5,678 s each on 4 vCPUs (AMD EPYC, Intel Xeon).", "r²SCAN relaxation, 128 runs (162 atoms): 132 to 921 s each on 16 vCPUs (AMD EPYC, Intel Xeon).", "HSE06 single point, 4 runs (162 atoms): 503 to 770 s each on 16 vCPUs (AMD EPYC)."]}